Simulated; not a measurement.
{"formula": "SrCu4Ga4", "space_group": "I4/m", "property": "plasma frequency and Fermi velocity", "method": {"name": "r²SCAN", "program": "The DFT code and BoltzTraP2 26.3.1", "known_error": "In our tests on 28 metals, its plasma frequencies missed the measured ones by 13% in the median and were mostly too high, most of all in the magnets Fe and FeSn, at 1.7 and 2.6 times the measured."}, "notes": ["BoltzTraP2 interpolated the bands from 4088 irreducible k-points. The sums over the Fermi surface are at 300 K, without spin–orbit coupling. The plasma frequency is Drude's, unscreened. All electrons are taken to have one mean free path λ, which isn't calculated. Correlations that make electrons heavier are left out."], "values": {"plasma_frequency_eV": 3.24, "rms_fermi_velocity_1e5_m_per_s": 6.49, "resistivity_times_mean_free_path_1e-16_ohm_m2": 33.3, "lowest_plasma_frequency_eV": 2.65, "highest_plasma_frequency_eV": 4.17, "resistivity_times_mean_free_path_along_best_axis_1e-16_ohm_m2": 21.3, "resistivity_times_mean_free_path_along_worst_axis_1e-16_ohm_m2": 46.5}, "structure": {"cell": {"a": 8.379, "c": 4.512}, "sites": [["Sr", "2a", 0, 0, 0], ["Cu", "8h", 0.2016, 0.3246, 0], ["Ga", "8h", 0.1144, 0.6078, 0]], "relaxed_in": "r²SCAN", "starting_structure": "a calculated one from the Alexandria database"}, "ground_state": {"method": "r²SCAN", "program": "dft", "energy_above_hull_meV_per_atom": 99, "magnetic_order": "none"}, "notes_on_the_results": {"notes": ["The plasma frequency is 2.65 eV in the ab plane and 4.17 along c, with a root mean square of 3.24. On their own k-mesh, these sums have 0.17 states per eV and atom at the Fermi level.", "The resistivity times λ is 46.5 × 10⁻¹⁶ Ω m² in the ab plane and 21.3 along c, with a harmonic mean of 33.3."]}, "run_times": {"this_property": ["r²SCAN single point with band energies (9 atoms, 320 k-points, bands at 75 k-points): 12 s on 4 vCPUs (AMD EPYC).", "r²SCAN single point with band energies, 10 runs (9 atoms, 320 k-points): from 13 s (bands at 320 k-points) to 63 s (bands at 1,363 k-points) on 16 vCPUs, summing to 5.0 min.", "BoltzTraP2, band interpolation and Boltzmann transport, 4 runs (9 atoms, 5 bands): from 6 s (75 irreducible k-points) to 11 s (1,352 irreducible k-points) on 4 vCPUs (AMD EPYC), summing to 31 s.", "BoltzTraP2, band interpolation and Boltzmann transport (9 atoms, 5 bands, 4,088 irreducible k-points): 66 s on 32 vCPUs (AMD EPYC).", "Together these used 2.0 vCPU-hours."]}}